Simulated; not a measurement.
{"formula": "NaMgH3", "space_group": "Pnma", "property": "orbital make-up of the electronic states", "method": {"name": "r²SCAN, with Löwdin's projections of the states", "program": "our DFT code", "known_error": "In our tests on 61 crystals, our DFT code and VASP agreed within 0.05 eV on a centre and 1 point on a share nine times in ten, but another choice of orbitals often changes a share by 10 to 60% of itself, and typically moves a centre by 0.1 eV, or by 0.3 for an early metal's d and 0.7 for a metal's p."}, "notes": ["Our DFT code projects the states on free atoms' orbitals, made orthogonal by Löwdin's method, and our own script averages over energy, so counts and shares are approximate.", "A shell's centre is the mean energy of the middle 80% of its filled states, over all its element's atoms, and its marks are the means around their 10% and 90% points. Its count includes its share of the bonds, so a formally empty shell has one too.", "Energies are from the valence-band top, and states are counted down to −12 eV. A shell may have gaps between its marks, so its centre is a mean and needn't be a level. Weight in a distant band can pull a mark far out, and the centre too.", "The shares of the highest filled and the lowest empty state are means over any states that are degenerate with them. Those within 0.3 eV can differ, since a flatter band nearby can outweigh that state.", "The remaining notes are on the crystal's structure and ground state.", "The gap in r²SCAN is typically 20 to 30% too narrow, by our tests."], "caution": "Some of these results are doubtful; see the notes after them.", "structure": {"cell": {"a": 5.414, "b": 7.604, "c": 5.333}, "sites": [["Na", "4c", 0.0317, 0.25, 0.494], ["Mg", "4a", 0, 0, 0], ["H", "4c", -0.0245, 0.25, 0.92], ["H", "8d", 0.2074, 0.5418, 0.7062]], "relaxed_in": "r²SCAN", "starting_structure": "a measured one, of the deuterated compound, from the Crystallography Open Database"}, "values": {"filled_shells": {"H 1s": {"electrons_per_atom": 1.7, "centre_eV": -1.99, "lower_mark_eV": -4.3, "upper_mark_eV": -0.5}}, "shares_within_0.3_eV_of_the_valence_band_top_percent": {"H 1s": 96, "the rest": 4}, "shares_within_0.3_eV_of_the_conduction_band_bottom_percent": {"H 1s": 4, "the rest": 96}, "shares_of_the_highest_filled_state_percent": {"H 1s": 98, "the rest": 2}, "shares_of_the_lowest_empty_state_percent": {"the rest": 100}}, "ground_state": {"method": "r²SCAN", "program": "our DFT code", "energy_above_hull_meV_per_atom": 0, "magnetic_order": "none"}, "notes_on_the_results": {"notes": ["The rest of the states lies in shells that aren't named, such as most elements' outer s, or in no orbital, as between the atoms. At the conduction-band bottom it is so large that the named shells are a poor description. Most metals' empty p shells aren't projected on, so their neighbours' counts and shares take in part of that weight."]}, "run_times": {"this_property": ["Our DFT code, r²SCAN single point with density of states (20 atoms, 100 k-points, 880-point k-mesh for the density of states): 16 s on 16 vCPUs (AMD EPYC)."]}}